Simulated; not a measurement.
{"formula": "CsTmZnTe3", "space_group": "Cmcm", "property": "surface energy and band edges", "of": {"face": "(0 0 1)", "termination": "half a plane of CsZnTe, with Te at 2.25 Å beneath it as cut"}, "method": {"name": "r²SCAN+rVV10 on a slab, with HSE06 for the band edges that are marked so", "program": "our DFT code", "known_error": "In our tests on ten faces, ionisation energies were on average 0.4 eV off in HSE06 and 0.8 in r²SCAN, and up to 1.1 and 1.7 too low (MgO), and seven faces' affinities 0.3 and 0.4 eV off on average, and up to 0.9 and 1.2; the surface energy is untested."}, "notes": ["The cut leaves half of one plane on each side, and a face that ends in a whole plane can have very different values.", "The cut breaks 8.2 Cs–Te (3.84 to 4.07 Å), 2.7 Tm–Te (3.04 Å) and 2.7 Zn–Te (2.63 Å) bonds per nm², for the two new faces together.", "The band edges leave out the 4f levels of Tm, which may really lie in the gap and set the ionisation energy or the affinity.", "The slab is bare and stoichiometric. A learned potential (PET-OMat) chose its cut and starting positions, from which r²SCAN+rVV10 relaxed it, with its middle held. A reconstruction may have been missed.", "The remaining notes are on the crystal's structure and ground state.", "Tm is calculated as trivalent, with its 4f electrons held in the core, so their moment and levels are left out. Its PAW file is pslibrary's, regenerated with an added f projector that was set by agreement with VASP.", "Tm's empty 4f level may really lie below the conduction band, and narrow the gap.", "The gap in r²SCAN+rVV10 is typically 20 to 30% too narrow, by our tests.", "With spin–orbit coupling a gap in r²SCAN+rVV10 is usually too narrow, so it needn't be nearer the real one than the gap without.", "The ground state's values with spin–orbit coupling are our DFT code's without it, plus the changes that VASP finds in r²SCAN, since our DFT code can't add it with our PAW files that hold 4f electrons in the core."], "caution": "The crystal's structure or ground state is in some doubt; see the notes after the results.", "structure": {"cell": {"a": 4.346, "b": 16.742, "c": 11.509}, "sites": [["Cs", "4c", 0, 0.2549, 0.25], ["Tm", "4a", 0, 0, 0], ["Zn", "4c", 0, 0.5401, 0.25], ["Te", "4c", 0, 0.9419, 0.25], ["Te", "8f", 0, 0.3784, 0.5547]], "relaxed_in": "r²SCAN+rVV10", "starting_structure": "a measured one from the Crystallography Open Database", "slab": {"atoms": 48, "thickness_A": 23.0, "surface_cell": {"a": 4.35, "b": 16.74, "gamma": 90.0}}}, "values": {"surface_energy_J_per_m2": 0.5, "ionisation_energy_eV": 4.48, "electron_affinity_eV": 2.76, "ionisation_energy_hse06_eV": 4.66, "electron_affinity_hse06_eV": 2.58, "gap_at_face_eV": 1.72, "tensile_surface_stress_averaged_over_directions_N_per_m": 0.1, "outer_atoms_move_out_from_slab_middle_A": {"Zn": -0.4, "Cs": -0.42, "Te": 0.21}}, "ground_state": {"method": "r²SCAN+rVV10", "program": "our DFT code", "energy_above_hull_meV_per_atom": 0, "magnetic_order_without_4f_moments": "none"}, "notes_on_the_results": {"notes": ["The values leave out spin–orbit coupling, which takes the crystal's gap from 1.72 to 1.48 eV, and can move both band edges.", "The remaining notes are on the crystal's structure and ground state.", "The ground state's band edges weren't searched for again with spin–orbit coupling, so its gap with that may be too wide."]}, "run_times": {"this_property": ["The learned potential PET-OMat, first guess at the structure, which DFT may not use (12 atoms): 14 s on 4 vCPUs (AMD EPYC).", "The learned potential PET-OMat, screening and relaxations of candidate slabs, 3 runs (at most 128 atoms): from 34 s (1 face) to 4.8 min (15 faces) on 16 vCPUs, summing to 6.6 min.", "Our DFT code, r²SCAN+rVV10 relaxation in a fixed cell (48 atoms, 4 k-points, cell with vacuum, 6 steps): 45 s on 16 vCPUs (AMD EPYC).", "Our DFT code, r²SCAN+rVV10 relaxation in a fixed cell (24 atoms, 8 k-points, cell with vacuum, 5 steps): 69 s on 4 vCPUs (AMD EPYC 9R45).", "Our DFT code, r²SCAN+rVV10 relaxation in a fixed cell (36 atoms, 4 k-points, cell with vacuum, 5 steps): 5 s on one H100 GPU.", "Our DFT code, r²SCAN+rVV10 single point, 3 runs: from 7 s (24 atoms, 18 k-points) to 41 s (48 atoms, 6 k-points, cell with vacuum) on 16 vCPUs, summing to 64 s.", "Our DFT code, r²SCAN+rVV10 single point, 3 runs: from 9 s (12 atoms, 30 k-points) to 55 s (24 atoms, 10 k-points, cell with vacuum) on 4 vCPUs, summing to 75 s.", "Our DFT code, r²SCAN+rVV10 relaxation in a fixed cell, 5 runs (cell with vacuum): from 28 s (36 atoms, 8 k-points, 2 steps) to 73 s (72 atoms, 4 k-points, 5 steps) on 16 vCPUs (AMD EPYC), summing to 3.9 min.", "Our DFT code, r²SCAN+rVV10 single point, 8 runs: from 13 s (24 atoms, 30 k-points) to 48 s (72 atoms, 6 k-points, cell with vacuum) on 16 vCPUs (AMD EPYC), summing to 4.1 min.", "Our DFT code, r²SCAN+rVV10 single point, 2 runs (24 atoms, cell with vacuum): 30 s (3 k-points) and 32 s (6 k-points) on 4 vCPUs (AMD EPYC).", "Our DFT code, r²SCAN+rVV10 single point with band energies, 4 runs (cell with vacuum): from 61 s (36 atoms, 10 k-points, bands at 21 k-points) to 2.5 min (48 atoms, 10 k-points, bands at 21 k-points) on 16 vCPUs (AMD EPYC), summing to 7.9 min.", "Our DFT code, r²SCAN+rVV10 single point with band energies, 2 runs (12 atoms, bands at 1 k-point): 13 s (20 k-points) and 14 s (24 k-points) on 4 vCPUs (AMD EPYC).", "Our DFT code, HSE06 single point with band energies (12 atoms, 24 k-points, bands at 1 k-point): 3.0 min on 16 vCPUs (AMD EPYC).", "Our DFT code, HSE06 single point (48 atoms, 4 k-points, cell with vacuum): 53 min on 32 vCPUs (AMD EPYC).", "Our DFT code, HSE06 single point, 3 runs (cell with vacuum): from 5.9 min (24 atoms, 3 k-points) to 59 min (36 atoms, 3 k-points) on 16 vCPUs (AMD EPYC), summing to 74 min.", "Together these used 55 vCPU-hours and 5 s of an H100.", "These runs were for 4 cuts of its faces together."]}}